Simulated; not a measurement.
{"material": "NiSb on c-BN(110)", "family": "contacts to nitride semiconductors", "design": {"semiconductor": "c-BN", "face": "(110)", "contact": "NiSb"}, "name": "NiSb on c-BN(110)", "semiconductor": "c-BN", "semiconductor_face": "(110)", "contact": "NiSb", "contact_structure": "NiAs type", "contact_space_group": "P6_3/mmc", "spin": "none, so any magnetic order is left out", "terminating_element": null, "segregated_element": null, "method": "Periodic cells of alternating semiconductor and contact, each with two interfaces and its own orientation of the contact, which takes the strain. The learned potential PET-MAD chose each cell's endings and arrangement. Our DFT code then relaxed all but the semiconductor's middle in r²SCAN (PAW, 480 eV). A barrier joins r²SCAN's Fermi level to the bulk's HSE06 band edges through the electrostatic potential in that middle, with spin–orbit coupling in the valence edge. It and the interface energy are means of the cell's two interfaces. The interface energy is against the bulk semiconductor and the strained contact, whose strain energy is the learned potential's, at the chemical potentials given, which are in the middle of any range that is left free, and against the pure element for any added atoms. That with no reservoir has each cell at the potentials that favour it least, of those that the two crystals allow. A relaxation has settled once its forces are under 0.12 eV/Å and the next step promises under 0.03 eV, or once they are under 0.35 eV/Å and two steps have gained under 0.03 eV.", "check_against_measurements": {"summary": "This method failed its comparison with measurements on such contacts. Against published electron barriers of 13 contacts on GaN and AlN, it was 1.16 eV off (root mean square), though studies of n-type and p-type layers differ by more than that among themselves. Within one study, the difference between two contacts was 1.00 eV off, which is worse than the 0.42 eV of predicting none. AlGaN₂, BN, most compounds and interface energies are unchecked. That comparison came before the search was made to favour stoichiometric faces, and a rerun of most of its cases was still worse than predicting none. The calculated gaps of GaN and AlN are 3.15 and 5.61 eV, against a measured 3.43 (Liu et al., MRS Proceedings) and 6.02 (Physical Review B 82, 075208, 2010). So these values are this method's, and aren't known to be a real contact's.", "properties": {}}, "notes": ["every interface is clean and at 0 K; the search lets the outer 3 to 4 Å of each crystal mix, which for a reactive metal can take up most or all of the contact, as that may be only 11 Å thick", "the search is short and can miss the lowest arrangement, and the barriers have no image lowering or band bending", "the k-mesh is shifted to leave out the zone's centre, so states at a band's very edge aren't sampled; a negative barrier means that the Fermi level lies in the band, and its size is rough", "VASP supplied the band edges' small steps from the k-mesh to the true extrema, and the spin–orbit shift", "in choosing the cells, any more or less N than a stoichiometric face has was priced at whichever end of the semiconductor's range of chemical potentials favours it least"], "electron_barrier_eV": 2.72, "hole_barrier_eV": 3.06, "hse06_band_gap_eV": 5.78, "interface_energy_J_per_m2": 3.61, "interface_energy_with_no_reservoir_J_per_m2": 3.63, "values_are": "means over the cells", "cells_without_a_result": 0, "barrier_standard_error_eV": 0.2, "barrier_standard_error_is": "from the difference between a cell's two interfaces", "chemical_potentials_against_the_elements_eV": {"B": -1.32, "N": -1.32, "Ni": -0.25, "Sb": -0.25}, "cells": [{"contact_face": "(0001)", "contact_strains_percent": [6.2, -2.5], "area_angstrom2": 55.4, "formula": "B90N90Ni21Sb20", "electron_barrier_eV": 2.78, "hole_barrier_eV": 3.01, "interface_energy_J_per_m2": 3.54, "k_mesh": [4, 4, 1], "largest_force_eV_per_angstrom": 0.237, "relaxation_settled": true, "thickest_mixed_layer_angstrom": 0.0, "contact_atoms": 41, "contact_atoms_over_3.6_angstrom_from_the_semiconductors": 28, "structure_from_the_learned_potential": {"lattice_angstrom": [[0.0, 7.227, 0.0], [-7.665, 0.0, 0.0], [-0.333, -0.087, 33.709]], "species": ["Ni", "Ni", "Ni", "Ni", "Sb", "Sb", "Sb", "Sb", "Ni", "Ni", "Ni", "N", "N", "N", "N", "N", "N", "B", "B", "B", "B", "B", "B", "N", "B", "B", "N", "N", "N", "B", "N", "B", "N", "B", "B", "N", "N", "N", "N", "N", "N", "B", "B", "B", "B", "B", "B", "B", "N", "B", "N", "B", "B", "N", "B", "N", "N", "B", "N", "B", "B", "N", "N", "B", "B", "B", "N", "B", "N", "N", "N", "N", "N", "N", "N", "N", "N", "B", "B", "B", "B", "B", "B", "N", "N", "N", "N", "N", "N", "B", "B", "B", "B", "B", "B", "N", "N", "N", "N", "N", "N", "B", "B", "B", "B", "B", "B", "N", "N", "N", "N", "N", "N", "B", "B", "B", "B", "B", "B", "N", "N", "N", "N", "N", "N", "B", "B", "B", "B", "B", "B", "N", "N", "N", "N", "N", "N", "B", "B", "B", "B", "B", "B", "B", "N", "B", "N", "B", "N", "N", "B", "B", "B", "N", "N", "B", "B", "B", "B", "B", "B", "N", "N", "N", "N", "N", "N", "B", "B", "N", "N", "N", "N", "N", "N", "B", "B", "B", "B", "B", "B", "B", "B", "B", "B", "N", "N", "N", "N", "N", "N", "Ni", "Ni", "Sb", "Sb", "Sb", "Sb", "Ni", "Ni", "Ni", "Ni", "Sb", "Sb", "Sb", "Sb", "Ni", "Ni", "Ni", "Ni", "Sb", "Sb", "Sb", "Sb", "Ni", "Ni", "Ni", "Ni", "Sb", "Sb", "Sb", "Sb"], "cartesian_positions_angstrom": [[0.008, 2.228, -13.786], [-5.76, 5.824, -13.787], [-1.886, 5.824, -13.789], [-3.824, 2.198, -13.661], [-3.82, 4.513, -12.503], [-5.758, 0.974, -12.498], [-1.892, 0.977, -12.5], [0.01, 4.619, -12.383], [-5.591, 5.908, -11.378], [-2.051, 5.913, -11.378], [0.007, 2.241, -11.372], [-5.105, 2.653, -9.558], [-2.556, 2.653, -9.566], [-5.111, 6.248, -9.546], [-2.56, 6.246, -9.547], [0.002, 2.643, -9.529], [-7.666, 6.27, -9.514], [-1.292, 1.944, -9.391], [-6.403, 5.544, -9.389], [-6.37, 1.942, -9.385], [-1.266, 5.547, -9.387], [-3.836, 5.545, -9.376], [-3.83, 1.998, -9.34], [-1.276, 0.873, -8.324], [-5.114, 3.605, -8.316], [-2.555, 3.607, -8.323], [-3.836, 4.482, -8.327], [-6.385, 0.871, -8.317], [-3.835, 0.877, -8.324], [0.002, -0.003, -8.313], [-6.386, 4.483, -8.316], [-5.114, 0.002, -8.314], [-1.28, 4.481, -8.319], [-2.55, 0.008, -8.318], [-7.664, 3.622, -8.308], [-5.112, 6.314, -7.026], [-2.555, 6.313, -7.031], [-0.0, 6.32, -7.021], [-5.11, 2.701, -7.014], [-2.557, 2.706, -7.017], [-7.664, 2.698, -7.021], [-3.834, 5.411, -6.994], [-1.28, 1.805, -6.998], [-1.271, 5.412, -6.998], [-6.392, 5.414, -6.997], [-6.385, 1.802, -6.993], [-3.831, 1.81, -6.984], [-5.113, -0.002, -5.733], [-1.284, 0.904, -5.752], [-5.106, 3.61, -5.729], [-3.829, 4.509, -5.746], [0.002, 3.608, -5.733], [-0.005, -0.002, -5.733], [-6.39, 0.9, -5.748], [-2.553, 3.61, -5.732], [-3.834, 0.898, -5.748], [-6.384, 4.509, -5.749], [-2.554, -0.002, -5.739], [-1.278, 4.509, -5.748], [-1.28, 1.81, -4.461], [-6.383, 1.809, -4.461], [-5.107, 2.711, -4.463], [-5.11, 6.327, -4.467], [-3.832, 5.421, -4.462], [-3.833, 1.807, -4.458], [-6.385, 5.418, -4.459], [0.001, 2.707, -4.468], [-1.278, 5.421, -4.46], [-2.56, 2.712, -4.469], [-2.557, 6.329, -4.471], [0.001, 6.326, -4.464], [-1.278, 4.517, -3.194], [-1.278, 0.903, -3.194], [-6.387, 4.517, -3.194], [-6.387, 0.903, -3.194], [-3.832, 4.517, -3.194], [-3.832, 0.903, -3.194], [0.0, 0.0, -3.194], [0.0, 3.613, -3.194], [-5.11, 0.0, -3.194], [-5.11, 3.613, -3.194], [-2.555, 0.0, -3.194], [-2.555, 3.613, -3.194], [0.0, 6.323, -1.916], [0.0, 2.71, -1.916], [-5.11, 6.323, -1.916], [-5.11, 2.71, -1.916], [-2.555, 6.323, -1.916], [-2.555, 2.71, -1.916], [-6.387, 1.807, -1.916], [-6.387, 5.42, -1.916], [-3.832, 1.807, -1.916], [-3.832, 5.42, -1.916], [-1.278, 1.807, -1.916], [-1.278, 5.42, -1.916], [-6.387, 0.903, -0.639], [-6.387, 4.517, -0.639], [-3.832, 0.903, -0.639], [-3.832, 4.517, -0.639], [-1.278, 0.903, -0.639], [-1.278, 4.517, -0.639], [-5.11, 3.613, -0.639], [-5.11, 7.227, -0.639], [-2.555, 3.613, -0.639], [-2.555, 7.227, -0.639], [0.0, 3.613, -0.639], [0.0, 7.227, -0.639], [-5.11, 2.71, 0.639], [-5.11, 6.323, 0.639], [-2.555, 2.71, 0.639], [-2.555, 6.323, 0.639], [-7.665, 2.71, 0.639], [-7.665, 6.323, 0.639], [-3.832, 5.42, 0.639], [-3.832, 1.807, 0.639], [-1.278, 5.42, 0.639], [-1.278, 1.807, 0.639], [-6.387, 5.42, 0.639], [-6.387, 1.807, 0.639], [-3.832, 4.517, 1.916], [-3.832, 0.903, 1.916], [-1.278, 4.517, 1.916], [-1.278, 0.903, 1.916], [-6.387, 4.517, 1.916], [-6.387, 0.903, 1.916], [-2.555, 0.0, 1.916], [-2.555, 3.613, 1.916], [0.0, 0.0, 1.916], [0.0, 3.613, 1.916], [-5.11, 0.0, 1.916], [-5.11, 3.613, 1.916], [-2.555, 6.323, 3.194], [-2.555, 2.71, 3.194], [0.0, 6.323, 3.194], [0.0, 2.71, 3.194], [-5.11, 6.323, 3.194], [-5.11, 2.71, 3.194], [-1.278, 1.807, 3.194], [-1.278, 5.42, 3.194], [-6.387, 1.807, 3.194], [-6.387, 5.42, 3.194], [-3.832, 1.807, 3.194], [-3.832, 5.42, 3.194], [-2.555, 3.606, 4.459], [-3.833, 4.511, 4.466], [-2.559, -0.004, 4.456], [-1.282, 4.51, 4.469], [-0.003, 3.61, 4.456], [-6.392, 4.51, 4.47], [-1.284, 0.897, 4.471], [-0.006, -0.006, 4.46], [-5.117, -0.0, 4.457], [-5.112, 3.611, 4.457], [-6.396, 0.903, 4.473], [-3.837, 0.898, 4.47], [-6.391, 5.42, 5.71], [-3.834, 1.808, 5.715], [-1.276, 1.804, 5.72], [-1.281, 5.417, 5.718], [-6.386, 1.809, 5.722], [-3.836, 5.42, 5.718], [-2.555, 2.7, 5.738], [-0.003, 6.314, 5.741], [-5.11, 2.704, 5.737], [-5.118, 6.317, 5.737], [-2.557, 6.321, 5.746], [0.0, 2.706, 5.747], [-2.56, 0.009, 7.028], [-0.001, 3.626, 7.027], [-1.288, 0.865, 7.04], [-1.276, 4.48, 7.04], [-3.838, 0.867, 7.048], [-6.39, 0.872, 7.048], [-3.838, 4.482, 7.043], [-6.387, 4.485, 7.046], [-5.113, -0.013, 7.041], [-5.112, 3.604, 7.039], [-0.008, -0.012, 7.043], [-2.556, 3.603, 7.042], [-3.835, 1.992, 8.056], [-6.392, 5.602, 8.063], [-3.854, 5.561, 8.093], [-6.371, 1.953, 8.097], [-1.292, 1.939, 8.108], [-1.273, 5.55, 8.109], [-2.566, 6.256, 8.238], [0.003, 2.644, 8.238], [-2.561, 2.646, 8.266], [-7.668, 6.255, 8.263], [-5.109, 2.647, 8.28], [-5.116, 6.253, 8.278], [-2.305, 5.811, 10.071], [-0.249, 2.195, 10.071], [-0.37, 4.506, 11.161], [-2.186, 0.893, 11.166], [-6.071, 0.855, 11.196], [-4.151, 4.472, 11.198], [-6.094, 5.734, 12.356], [-4.131, 2.12, 12.353], [-0.32, 2.133, 12.486], [-2.24, 5.746, 12.486], [-4.177, 7.014, 13.636], [-2.254, 3.411, 13.641], [-0.305, 7.025, 13.641], [-6.047, 3.401, 13.634], [-6.067, 5.762, 14.935], [-4.158, 2.15, 14.932], [-2.243, 5.758, 14.95], [-0.315, 2.146, 14.95], [-4.159, 4.497, 16.19], [-2.246, 0.89, 16.186], [-0.318, 4.497, 16.188], [-6.062, 0.889, 16.193], [-6.071, 5.762, 17.438], [-4.154, 2.152, 17.454], [-2.241, 5.761, 17.436], [-0.325, 2.142, 17.441], [-4.156, 7.022, 18.717], [-2.251, 3.399, 18.718], [-0.324, 7.035, 18.725], [-6.062, 3.399, 18.717]]}, "structure_relaxed_in_r2scan": {"lattice_angstrom": [[0.0, 7.227, 0.0], [-7.665, 0.0, 0.0], [-0.329, -0.13, 33.8]], "species": ["Ni", "Ni", "Ni", "Ni", "Sb", "Sb", "Sb", "Sb", "Ni", "Ni", "Ni", "N", "N", "N", "N", "N", "N", "B", "B", "B", "B", "B", "B", "N", "B", "B", "N", "N", "N", "B", "N", "B", "N", "B", "B", "N", "N", "N", "N", "N", "N", "B", "B", "B", "B", "B", "B", "B", "N", "B", "N", "B", "B", "N", "B", "N", "N", "B", "N", "B", "B", "N", "N", "B", "B", "B", "N", "B", "N", "N", "N", "N", "N", "N", "N", "N", "N", "B", "B", "B", "B", "B", "B", "N", "N", "N", "N", "N", "N", "B", "B", "B", "B", "B", "B", "N", "N", "N", "N", "N", "N", "B", "B", "B", "B", "B", "B", "N", "N", "N", "N", "N", "N", "B", "B", "B", "B", "B", "B", "N", "N", "N", "N", "N", "N", "B", "B", "B", "B", "B", "B", "N", "N", "N", "N", "N", "N", "B", "B", "B", "B", "B", "B", "B", "N", "B", "N", "B", "N", "N", "B", "B", "B", "N", "N", "B", "B", "B", "B", "B", "B", "N", "N", "N", "N", "N", "N", "B", "B", "N", "N", "N", "N", "N", "N", "B", "B", "B", "B", "B", "B", "B", "B", "B", "B", "N", "N", "N", "N", "N", "N", "Ni", "Ni", "Sb", "Sb", "Sb", "Sb", "Ni", "Ni", "Ni", "Ni", "Sb", "Sb", "Sb", "Sb", "Ni", "Ni", "Ni", "Ni", "Sb", "Sb", "Sb", "Sb", "Ni", "Ni", "Ni", "Ni", "Sb", "Sb", "Sb", "Sb"], "cartesian_positions_angstrom": [[0.0, 2.374, -13.795], [-5.772, 5.944, -13.808], [-1.891, 5.946, -13.809], [-3.833, 2.307, -13.761], [-3.833, 4.59, -12.536], [-5.745, 1.052, -12.521], [-1.921, 1.052, -12.52], [-0.002, 4.677, -12.325], [-5.582, 5.983, -11.408], [-2.084, 5.981, -11.408], [-0.0, 2.271, -11.393], [-5.101, 2.652, -9.555], [-2.563, 2.652, -9.553], [-5.106, 6.258, -9.541], [-2.56, 6.259, -9.541], [0.001, 2.642, -9.526], [-7.665, 6.278, -9.51], [-1.293, 1.939, -9.409], [-6.406, 5.544, -9.424], [-6.371, 1.938, -9.41], [-1.26, 5.544, -9.425], [-3.832, 5.548, -9.374], [-3.832, 1.993, -9.35], [-1.282, 0.878, -8.321], [-5.113, 3.603, -8.347], [-2.55, 3.605, -8.346], [-3.832, 4.486, -8.32], [-6.386, 0.877, -8.323], [-3.834, 0.881, -8.321], [-0.002, -0.007, -8.336], [-6.386, 4.486, -8.324], [-5.114, 0.013, -8.336], [-1.277, 4.485, -8.324], [-2.552, 0.014, -8.336], [-7.664, 3.624, -8.336], [-5.11, 6.314, -7.029], [-2.554, 6.319, -7.026], [-0.003, 6.318, -7.008], [-5.11, 2.706, -7.011], [-2.557, 2.702, -7.013], [-7.662, 2.702, -7.025], [-3.831, 5.42, -7.014], [-1.278, 1.807, -7.016], [-1.276, 5.415, -7.018], [-6.392, 5.417, -7.019], [-6.384, 1.803, -7.015], [-3.834, 1.808, -7.003], [-5.109, -0.009, -5.753], [-1.277, 0.895, -5.75], [-5.112, 3.607, -5.747], [-3.832, 4.511, -5.749], [-0.003, 3.607, -5.753], [0.003, -0.007, -5.747], [-6.383, 0.896, -5.746], [-2.554, 3.605, -5.749], [-3.833, 0.896, -5.744], [-6.39, 4.509, -5.75], [-2.554, -0.006, -5.749], [-1.279, 4.512, -5.746], [-1.278, 1.802, -4.473], [-6.388, 1.805, -4.471], [-5.109, 2.708, -4.465], [-5.11, 6.321, -4.468], [-3.834, 5.416, -4.472], [-3.832, 1.805, -4.468], [-6.387, 5.415, -4.473], [-0.002, 2.708, -4.47], [-1.276, 5.419, -4.47], [-2.555, 2.708, -4.465], [-2.557, 6.32, -4.467], [0.002, 6.322, -4.465], [-1.278, 4.517, -3.194], [-1.278, 0.903, -3.194], [-6.387, 4.517, -3.194], [-6.387, 0.903, -3.194], [-3.832, 4.517, -3.194], [-3.832, 0.903, -3.194], [0.0, 0.0, -3.194], [0.0, 3.613, -3.194], [-5.11, 0.0, -3.194], [-5.11, 3.613, -3.194], [-2.555, 0.0, -3.194], [-2.555, 3.613, -3.194], [0.0, 6.323, -1.916], [0.0, 2.71, -1.916], [-5.11, 6.323, -1.916], [-5.11, 2.71, -1.916], [-2.555, 6.323, -1.916], [-2.555, 2.71, -1.916], [-6.387, 1.807, -1.916], [-6.387, 5.42, -1.916], [-3.832, 1.807, -1.916], [-3.832, 5.42, -1.916], [-1.278, 1.807, -1.916], [-1.278, 5.42, -1.916], [-6.387, 0.903, -0.639], [-6.387, 4.517, -0.639], [-3.832, 0.903, -0.639], [-3.832, 4.517, -0.639], [-1.278, 0.903, -0.639], [-1.278, 4.517, -0.639], [-5.11, 3.613, -0.639], [-5.11, 7.227, -0.639], [-2.555, 3.613, -0.639], [-2.555, 7.227, -0.639], [0.0, 3.613, -0.639], [0.0, 7.227, -0.639], [-5.11, 2.71, 0.639], [-5.11, 6.323, 0.639], [-2.555, 2.71, 0.639], [-2.555, 6.323, 0.639], [-7.665, 2.71, 0.639], [-7.665, 6.323, 0.639], [-3.832, 5.42, 0.639], [-3.832, 1.807, 0.639], [-1.278, 5.42, 0.639], [-1.278, 1.807, 0.639], [-6.387, 5.42, 0.639], [-6.387, 1.807, 0.639], [-3.832, 4.517, 1.916], [-3.832, 0.903, 1.916], [-1.278, 4.517, 1.916], [-1.278, 0.903, 1.916], [-6.387, 4.517, 1.916], [-6.387, 0.903, 1.916], [-2.555, 0.0, 1.916], [-2.555, 3.613, 1.916], [0.0, 0.0, 1.916], [0.0, 3.613, 1.916], [-5.11, 0.0, 1.916], [-5.11, 3.613, 1.916], [-2.555, 6.323, 3.194], [-2.555, 2.71, 3.194], [0.0, 6.323, 3.194], [0.0, 2.71, 3.194], [-5.11, 6.323, 3.194], [-5.11, 2.71, 3.194], [-1.278, 1.807, 3.194], [-1.278, 5.42, 3.194], [-6.387, 1.807, 3.194], [-6.387, 5.42, 3.194], [-3.832, 1.807, 3.194], [-3.832, 5.42, 3.194], [-2.548, 3.612, 4.473], [-3.829, 4.515, 4.472], [-2.55, -0.001, 4.475], [-1.271, 4.517, 4.475], [0.007, 3.612, 4.476], [-6.382, 4.52, 4.475], [-1.274, 0.904, 4.475], [0.002, -0.001, 4.472], [-5.1, -0.001, 4.473], [-5.108, 3.61, 4.475], [-6.381, 0.899, 4.469], [-3.825, 0.906, 4.473], [-6.387, 5.433, 5.732], [-3.835, 1.82, 5.729], [-1.278, 1.815, 5.742], [-1.279, 5.426, 5.743], [-6.389, 1.809, 5.736], [-3.833, 5.423, 5.741], [-2.556, 2.713, 5.74], [-0.003, 6.325, 5.737], [-5.116, 2.712, 5.744], [-5.106, 6.325, 5.739], [-2.557, 6.327, 5.754], [0.001, 2.714, 5.757], [-2.556, 0.03, 7.062], [-0.004, 3.644, 7.064], [-1.28, 0.887, 7.053], [-1.278, 4.502, 7.056], [-3.838, 0.894, 7.048], [-6.388, 0.892, 7.051], [-3.833, 4.504, 7.053], [-6.386, 4.506, 7.051], [-5.112, 0.011, 7.067], [-5.11, 3.626, 7.07], [0.0, 0.008, 7.067], [-2.557, 3.622, 7.07], [-3.837, 2.009, 8.074], [-6.386, 5.622, 8.075], [-3.85, 5.571, 8.125], [-6.374, 1.958, 8.125], [-1.299, 1.944, 8.152], [-1.259, 5.56, 8.151], [-2.558, 6.275, 8.257], [-0.001, 2.662, 8.258], [-2.57, 2.673, 8.27], [-7.652, 6.286, 8.269], [-5.11, 2.672, 8.286], [-5.112, 6.286, 8.286], [-2.327, 5.862, 10.113], [-0.237, 2.255, 10.115], [-0.374, 4.573, 11.188], [-2.188, 0.958, 11.185], [-6.068, 0.917, 11.226], [-4.167, 4.525, 11.221], [-6.097, 5.817, 12.428], [-4.136, 2.206, 12.426], [-0.322, 2.225, 12.522], [-2.242, 5.84, 12.517], [-4.175, 7.094, 13.673], [-2.252, 3.5, 13.676], [-0.317, 7.117, 13.686], [-6.056, 3.484, 13.68], [-6.072, 5.844, 14.991], [-4.161, 2.212, 14.986], [-2.245, 5.82, 14.994], [-0.326, 2.219, 14.996], [-4.163, 4.569, 16.232], [-2.251, 0.955, 16.243], [-0.322, 4.56, 16.24], [-6.069, 0.958, 16.242], [-6.081, 5.827, 17.506], [-4.157, 2.247, 17.514], [-2.234, 5.834, 17.502], [-0.33, 2.196, 17.512], [-4.159, 7.087, 18.77], [-2.238, 3.49, 18.793], [-0.328, 7.122, 18.82], [-6.083, 3.487, 18.788]]}}, {"contact_face": "(10-11)", "contact_strains_percent": [-0.5, -4.0], "area_angstrom2": 46.2, "formula": "B70N70Ni20Sb20", "electron_barrier_eV": 2.67, "hole_barrier_eV": 3.11, "interface_energy_J_per_m2": 3.69, "rough_electron_barriers_at_the_semiconductors_upper_and_lower_faces_from_the_field_in_its_middle_eV": [3.08, 2.26], "k_mesh": [4, 4, 1], "largest_force_eV_per_angstrom": 0.234, "relaxation_settled": true, "thickest_mixed_layer_angstrom": 0.0, "contact_atoms": 40, "contact_atoms_over_3.6_angstrom_from_the_semiconductors": 26, "structure_from_the_learned_potential": {"lattice_angstrom": [[-5.11, 3.613, 0.0], [-2.555, -7.227, 0.0], [0.553, -4.567, 34.397]], "species": ["Ni", "Ni", "Sb", "Sb", "Ni", "Ni", "Sb", "Ni", "Ni", "Sb", "Sb", "Sb", "Ni", "N", "N", "N", "N", "N", "B", "B", "B", "B", "B", "N", "N", "N", "B", "B", "N", "N", "B", "B", "B", "N", "N", "N", "N", "N", "B", "B", "B", "B", "B", "N", "B", "N", "N", "N", "B", "B", "N", "B", "B", "N", "N", "N", "N", "N", "B", "B", "B", "B", "B", "N", "N", "N", "N", "N", "B", "B", "B", "B", "B", "N", "N", "N", "N", "N", "B", "B", "B", "B", "B", "N", "N", "N", "N", "N", "B", "B", "B", "B", "B", "N", "N", "N", "N", "N", "B", "B", "B", "B", "B", "N", "N", "N", "N", "N", "B", "B", "B", "B", "B", "B", "N", "N", "B", "N", "B", "N", "B", "N", "B", "B", "B", "B", "B", "N", "B", "N", "N", "N", "N", "N", "N", "B", "B", "N", "B", "N", "B", "N", "B", "B", "B", "B", "B", "B", "N", "N", "N", "N", "N", "Ni", "Sb", "Sb", "Ni", "Sb", "Ni", "Sb", "Ni", "Ni", "Sb", "Sb", "Ni", "Ni", "Sb", "Sb", "Ni", "Ni", "Sb", "Sb", "Ni", "Ni", "Sb", "Sb", "Ni", "Ni", "Sb", "Sb"], "cartesian_positions_angstrom": [[-4.08, -0.167, -14.364], [-5.351, -3.788, -14.319], [-3.109, -2.495, -14.132], [-1.855, 1.12, -14.116], [-7.329, -3.135, -12.889], [-6.046, 0.452, -12.862], [-3.897, -0.215, -11.726], [-1.697, 1.088, -11.63], [-2.988, -2.512, -11.625], [-5.171, -3.77, -11.63], [-2.087, -4.827, -11.154], [-0.746, -1.224, -11.132], [-3.61, 1.73, -10.108], [-3.827, 0.821, -8.339], [-3.832, -2.793, -8.299], [-1.276, 0.829, -8.29], [-6.385, -2.79, -8.289], [-1.28, -2.804, -8.286], [-5.108, -3.453, -8.093], [-2.552, -7.059, -8.082], [-2.564, -3.458, -8.077], [-5.122, 0.16, -8.068], [-2.535, 0.165, -8.063], [-5.103, -0.938, -7.059], [-5.105, -4.555, -7.061], [-2.557, -4.56, -7.057], [-6.385, -1.821, -7.056], [-3.835, -1.829, -7.057], [-5.107, 2.673, -7.062], [-2.557, -0.941, -7.064], [-3.831, -5.433, -7.046], [-1.273, -1.825, -7.048], [-3.829, 1.808, -7.032], [-3.83, 0.905, -5.75], [-1.274, -2.719, -5.746], [-3.83, -6.33, -5.755], [-6.382, -2.717, -5.752], [-3.824, -2.717, -5.754], [-7.661, -3.613, -5.724], [-5.1, -3.614, -5.722], [-5.103, -0.002, -5.718], [-2.553, -3.618, -5.725], [-2.554, -0.001, -5.719], [-2.55, -0.91, -4.476], [-3.83, 1.817, -4.459], [-5.104, -4.519, -4.474], [-5.108, -0.91, -4.473], [-5.112, 2.711, -4.475], [-6.385, -1.812, -4.464], [-1.273, -1.81, -4.462], [-2.555, -4.524, -4.479], [-3.828, -1.81, -4.471], [-3.832, -5.427, -4.463], [-3.832, -2.71, -3.194], [-3.832, 0.903, -3.194], [-1.278, -2.71, -3.194], [-3.832, -6.323, -3.194], [-6.387, -2.71, -3.194], [-2.555, 0.0, -3.194], [-5.11, -3.613, -3.194], [0.0, 0.0, -3.194], [-2.555, -3.613, -3.194], [-5.11, 0.0, -3.194], [-2.555, -0.903, -1.916], [-5.11, -4.517, -1.916], [-5.11, 2.71, -1.916], [-2.555, -4.517, -1.916], [-5.11, -0.903, -1.916], [-3.832, -5.42, -1.916], [-3.832, -1.807, -1.916], [-6.387, -1.807, -1.916], [-1.278, -1.807, -1.916], [-3.832, 1.807, -1.916], [-3.832, -6.323, -0.639], [-3.832, -2.71, -0.639], [-6.387, -2.71, -0.639], [-1.278, -2.71, -0.639], [-3.832, 0.903, -0.639], [-2.555, -3.613, -0.639], [-2.555, 0.0, -0.639], [-5.11, 0.0, -0.639], [-2.555, -7.227, -0.639], [-5.11, -3.613, -0.639], [-2.555, -4.517, 0.639], [-2.555, -0.903, 0.639], [-5.11, -0.903, 0.639], [-5.11, 2.71, 0.639], [-5.11, -4.517, 0.639], [-1.278, -1.807, 0.639], [-3.832, -5.42, 0.639], [-3.832, 1.807, 0.639], [-6.387, -1.807, 0.639], [-3.832, -1.807, 0.639], [-1.278, -2.71, 1.916], [-3.832, -6.323, 1.916], [-3.832, 0.903, 1.916], [-6.387, -2.71, 1.916], [-3.832, -2.71, 1.916], [-2.555, -7.227, 1.916], [-2.555, -3.613, 1.916], [-5.11, -3.613, 1.916], [-5.11, 0.0, 1.916], [-2.555, 0.0, 1.916], [-5.11, 2.71, 3.194], [-2.555, -4.517, 3.194], [-5.11, -4.517, 3.194], [-5.11, -0.903, 3.194], [-2.555, -0.903, 3.194], [-6.387, -1.807, 3.194], [-1.278, -1.807, 3.194], [-3.832, -1.807, 3.194], [-3.832, 1.807, 3.194], [-3.832, -5.42, 3.194], [-5.113, -0.003, 4.463], [-1.277, -2.711, 4.475], [-3.839, 0.897, 4.47], [-2.557, -3.61, 4.461], [-3.835, -6.33, 4.475], [-5.111, -3.62, 4.463], [-6.388, -2.716, 4.472], [-2.559, -0.004, 4.464], [-3.838, -2.713, 4.473], [-2.555, -7.229, 4.468], [-3.836, -5.416, 5.722], [-6.389, -1.801, 5.717], [-3.833, -1.806, 5.725], [-1.274, -1.802, 5.73], [-5.112, -0.904, 5.741], [-3.834, 1.801, 5.734], [-5.115, -4.515, 5.748], [-2.554, -0.905, 5.745], [-2.558, -4.513, 5.742], [-5.109, 2.715, 5.758], [-3.825, 0.879, 7.054], [-1.274, -2.741, 7.047], [-5.1, -0.005, 7.049], [-2.554, -3.609, 7.047], [-3.836, -2.73, 7.062], [-2.556, -0.008, 7.055], [-1.274, 0.874, 7.061], [-5.113, -3.616, 7.058], [-6.385, -2.728, 7.062], [-2.546, -7.216, 7.06], [-3.837, -5.233, 8.072], [-6.39, -1.613, 8.072], [-3.835, -1.633, 8.1], [-1.286, -1.666, 8.116], [-3.815, 1.927, 8.171], [-5.098, -4.56, 8.273], [-2.556, -0.971, 8.281], [-2.559, -4.575, 8.291], [-5.112, 2.644, 8.282], [-5.112, -0.959, 8.292], [-4.939, 1.731, 10.013], [-3.96, -2.61, 11.067], [-2.771, 1.012, 11.089], [-3.068, -4.922, 11.525], [-5.995, -0.031, 11.535], [-1.785, -1.291, 11.556], [-7.241, -3.587, 11.647], [-5.09, -4.237, 12.792], [-3.832, -0.689, 12.808], [-2.923, -4.924, 14.042], [-1.635, -1.316, 14.041], [-5.8, -0.014, 14.236], [-7.074, -3.64, 14.284], [-3.554, 1.259, 14.475], [-4.844, -2.347, 14.506], [-2.675, -3.004, 15.726], [-1.403, 0.604, 15.728], [-5.603, -0.055, 16.875], [-6.883, -3.672, 16.892], [-4.658, -2.376, 17.164], [-3.384, 1.232, 17.153], [-2.438, -1.09, 17.443], [-3.716, -4.703, 17.423], [-6.64, -1.75, 18.586], [-5.365, 1.855, 18.594], [-4.487, -2.404, 19.83], [-3.202, 1.206, 19.818]]}, "structure_relaxed_in_r2scan": {"lattice_angstrom": [[-5.11, 3.613, 0.0], [-2.555, -7.227, 0.0], [0.446, -4.514, 34.49]], "species": ["Ni", "Ni", "Sb", "Sb", "Ni", "Ni", "Sb", "Ni", "Ni", "Sb", "Sb", "Sb", "Ni", "N", "N", "N", "N", "N", "B", "B", "B", "B", "B", "N", "N", "N", "B", "B", "N", "N", "B", "B", "B", "N", "N", "N", "N", "N", "B", "B", "B", "B", "B", "N", "B", "N", "N", "N", "B", "B", "N", "B", "B", "N", "N", "N", "N", "N", "B", "B", "B", "B", "B", "N", "N", "N", "N", "N", "B", "B", "B", "B", "B", "N", "N", "N", "N", "N", "B", "B", "B", "B", "B", "N", "N", "N", "N", "N", "B", "B", "B", "B", "B", "N", "N", "N", "N", "N", "B", "B", "B", "B", "B", "N", "N", "N", "N", "N", "B", "B", "B", "B", "B", "B", "N", "N", "B", "N", "B", "N", "B", "N", "B", "B", "B", "B", "B", "N", "B", "N", "N", "N", "N", "N", "N", "B", "B", "N", "B", "N", "B", "N", "B", "B", "B", "B", "B", "B", "N", "N", "N", "N", "N", "Ni", "Sb", "Sb", "Ni", "Sb", "Ni", "Sb", "Ni", "Ni", "Sb", "Sb", "Ni", "Ni", "Sb", "Sb", "Ni", "Ni", "Sb", "Sb", "Ni", "Ni", "Sb", "Sb", "Ni", "Ni", "Sb", "Sb"], "cartesian_positions_angstrom": [[-4.032, -0.171, -14.406], [-5.304, -3.786, -14.348], [-3.068, -2.502, -14.213], [-1.815, 1.119, -14.191], [-7.306, -3.112, -12.947], [-6.022, 0.443, -12.911], [-3.889, -0.211, -11.734], [-1.733, 1.124, -11.723], [-2.981, -2.489, -11.727], [-5.172, -3.726, -11.59], [-2.117, -4.81, -11.222], [-0.749, -1.177, -11.236], [-3.664, 1.724, -10.159], [-3.83, 0.846, -8.329], [-3.834, -2.764, -8.297], [-1.28, 0.841, -8.283], [-6.39, -2.756, -8.273], [-1.278, -2.774, -8.284], [-5.115, -3.449, -8.128], [-2.549, -7.059, -8.114], [-2.563, -3.443, -8.103], [-5.126, 0.17, -8.084], [-2.538, 0.169, -8.079], [-5.105, -0.918, -7.051], [-5.11, -4.539, -7.053], [-2.557, -4.538, -7.054], [-6.39, -1.802, -7.076], [-3.836, -1.81, -7.082], [-5.11, 2.687, -7.055], [-2.561, -0.922, -7.051], [-3.831, -5.418, -7.073], [-1.279, -1.804, -7.075], [-3.83, 1.82, -7.056], [-3.83, 0.908, -5.75], [-1.278, -2.704, -5.742], [-3.835, -6.32, -5.74], [-6.389, -2.702, -5.739], [-3.833, -2.705, -5.742], [-7.665, -3.602, -5.737], [-5.111, -3.602, -5.74], [-5.11, 0.012, -5.733], [-2.557, -3.606, -5.741], [-2.553, 0.008, -5.73], [-2.553, -0.899, -4.474], [-3.83, 1.809, -4.469], [-5.112, -4.512, -4.476], [-5.111, -0.899, -4.477], [-5.105, 2.714, -4.476], [-6.389, -1.805, -4.468], [-1.275, -1.804, -4.47], [-2.558, -4.514, -4.478], [-3.832, -1.803, -4.471], [-3.836, -5.419, -4.469], [-3.832, -2.71, -3.194], [-3.832, 0.903, -3.194], [-1.278, -2.71, -3.194], [-3.832, -6.323, -3.194], [-6.387, -2.71, -3.194], [-2.555, 0.0, -3.194], [-5.11, -3.613, -3.194], [0.0, 0.0, -3.194], [-2.555, -3.613, -3.194], [-5.11, 0.0, -3.194], [-2.555, -0.903, -1.916], [-5.11, -4.517, -1.916], [-5.11, 2.71, -1.916], [-2.555, -4.517, -1.916], [-5.11, -0.903, -1.916], [-3.832, -5.42, -1.916], [-3.832, -1.807, -1.916], [-6.387, -1.807, -1.916], [-1.278, -1.807, -1.916], [-3.832, 1.807, -1.916], [-3.832, -6.323, -0.639], [-3.832, -2.71, -0.639], [-6.387, -2.71, -0.639], [-1.278, -2.71, -0.639], [-3.832, 0.903, -0.639], [-2.555, -3.613, -0.639], [-2.555, 0.0, -0.639], [-5.11, 0.0, -0.639], [-2.555, -7.227, -0.639], [-5.11, -3.613, -0.639], [-2.555, -4.517, 0.639], [-2.555, -0.903, 0.639], [-5.11, -0.903, 0.639], [-5.11, 2.71, 0.639], [-5.11, -4.517, 0.639], [-1.278, -1.807, 0.639], [-3.832, -5.42, 0.639], [-3.832, 1.807, 0.639], [-6.387, -1.807, 0.639], [-3.832, -1.807, 0.639], [-1.278, -2.71, 1.916], [-3.832, -6.323, 1.916], [-3.832, 0.903, 1.916], [-6.387, -2.71, 1.916], [-3.832, -2.71, 1.916], [-2.555, -7.227, 1.916], [-2.555, -3.613, 1.916], [-5.11, -3.613, 1.916], [-5.11, 0.0, 1.916], [-2.555, 0.0, 1.916], [-5.11, 2.71, 3.194], [-2.555, -4.517, 3.194], [-5.11, -4.517, 3.194], [-5.11, -0.903, 3.194], [-2.555, -0.903, 3.194], [-6.387, -1.807, 3.194], [-1.278, -1.807, 3.194], [-3.832, -1.807, 3.194], [-3.832, 1.807, 3.194], [-3.832, -5.42, 3.194], [-5.11, 0.001, 4.472], [-1.278, -2.707, 4.472], [-3.836, 0.907, 4.471], [-2.555, -3.612, 4.474], [-3.83, -6.325, 4.473], [-5.11, -3.616, 4.476], [-6.387, -2.711, 4.469], [-2.558, 0.002, 4.475], [-3.833, -2.709, 4.47], [-2.552, -7.229, 4.479], [-3.83, -5.409, 5.733], [-6.386, -1.794, 5.726], [-3.832, -1.798, 5.738], [-1.282, -1.796, 5.743], [-5.109, -0.897, 5.738], [-3.832, 1.812, 5.752], [-5.108, -4.515, 5.74], [-2.557, -0.897, 5.742], [-2.553, -4.509, 5.742], [-5.111, 2.715, 5.758], [-3.829, 0.892, 7.05], [-1.275, -2.722, 7.047], [-5.104, 0.016, 7.069], [-2.552, -3.59, 7.069], [-3.834, -2.72, 7.052], [-2.56, 0.008, 7.076], [-1.279, 0.893, 7.055], [-5.107, -3.604, 7.071], [-6.389, -2.723, 7.05], [-2.557, -7.205, 7.076], [-3.833, -5.216, 8.077], [-6.385, -1.612, 8.066], [-3.838, -1.636, 8.117], [-1.29, -1.658, 8.138], [-3.814, 1.932, 8.193], [-5.093, -4.543, 8.274], [-2.563, -0.958, 8.281], [-2.548, -4.566, 8.279], [-5.115, 2.657, 8.285], [-5.116, -0.947, 8.278], [-4.971, 1.74, 10.021], [-3.994, -2.597, 11.1], [-2.801, 1.0, 11.098], [-3.112, -4.917, 11.565], [-6.034, -0.045, 11.53], [-1.81, -1.303, 11.581], [-7.292, -3.575, 11.623], [-5.156, -4.226, 12.801], [-3.895, -0.683, 12.825], [-2.986, -4.9, 14.068], [-1.714, -1.294, 14.066], [-5.873, 0.009, 14.252], [-7.157, -3.616, 14.279], [-3.628, 1.276, 14.474], [-4.914, -2.336, 14.524], [-2.753, -2.983, 15.766], [-1.489, 0.633, 15.765], [-5.663, -0.01, 16.879], [-6.949, -3.621, 16.891], [-4.72, -2.346, 17.197], [-3.458, 1.272, 17.174], [-2.517, -1.061, 17.492], [-3.786, -4.683, 17.472], [-6.69, -1.704, 18.6], [-5.431, 1.903, 18.6], [-4.546, -2.35, 19.888], [-3.272, 1.264, 19.854]]}}], "run_times": ["structure search with the learned potential PET-MAD, 2 runs (180 to 221 atoms): 575 to 1,308 s each on 16 vCPUs (AMD EPYC, Intel Xeon).", "r²SCAN relaxation in our DFT code, 2 runs (180 to 221 atoms): 262 to 485 s each on 16 vCPUs (Intel Xeon).", "r²SCAN single point in our DFT code (221 atoms): 1,080 s on 16 vCPUs (Intel Xeon).", "r²SCAN single point in our DFT code (180 atoms): 238 s on 16 vCPUs (Intel Xeon)."]}